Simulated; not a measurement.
{"series": "Ions by the loss of SiH3 from M(SiH3)(NMe2)3, in the gas", "what_changes": "the central atom, M", "about": "These values are gathered from the members' own records, and the series may have further members that aren't given here. A pair of members is compared in the methods that have both. The methods disagree on it if two put it in opposite orders, each by more than any stated margin, and it's otherwise too close to tell if one is within that margin. Signs are counted likewise. A percentage is null where the mean size is within the margin. Agreement between methods doesn't show that they're right.", "quantities": [{"quantity": "the threshold at 0 K of dissociative attachment, with the electron on what is lost, in eV", "methods_and_checks": ["A threshold is the least energy that an electron has to bring for the parts at rest, with no barrier or resonance calculated, and a negative one means that the step gives out energy. Single points in PySCF, in a triple-zeta basis with diffuse functions (quadruple zeta for CCSD(T)), on ωB97X-D3(BJ) structures, with a shared spin–orbit shift and, unless the value is vertical, zero-point energy. A member may never have been made. Each ion has the lowest form that any start reached. Other isomers weren't searched for, and may lie lower. Thresholds of attachment aren't checked against measurements."], "members": [{"member": "e⁻ + Ti(SiH3)(NMe2)3 → Ti(NMe2)3 + SiH3⁻", "ωB97M-V": 0.95, "PBE0-D3(BJ)": 1.1, "r²SCAN-D4": 1.19, "B2GP-PLYP-D3(BJ)": 1.47}, {"member": "e⁻ + Zr(SiH3)(NMe2)3 → Zr(NMe2)3 + SiH3⁻", "ωB97M-V": 1.48, "PBE0-D3(BJ)": 1.51, "r²SCAN-D4": 1.42, "B2GP-PLYP-D3(BJ)": 1.71}, {"member": "e⁻ + Hf(SiH3)(NMe2)3 → Hf(NMe2)3 + SiH3⁻", "ωB97M-V": 1.75, "PBE0-D3(BJ)": 1.75, "r²SCAN-D4": 1.67, "B2GP-PLYP-D3(BJ)": 1.94}], "agreement": {"margin": 0.05, "all methods": {"on_each_member's_sign": {"agree": 3, "disagree": 0}, "on_each_pair's_order": {"agree": 3, "disagree": 0}}, "PBE0-D3(BJ) against ωB97M-V": {"on_each_member's_sign": {"agree": 3, "disagree": 0}, "on_each_pair's_order": {"agree": 3, "disagree": 0}, "mean_difference": 0.06, "mean_absolute_difference_as_percent_of_the_mean_size": 4.3, "mean_absolute_difference_in_changes_between_members_as_percent_of_their_mean_size": 18.8}, "r²SCAN-D4 against ωB97M-V": {"on_each_member's_sign": {"agree": 3, "disagree": 0}, "on_each_pair's_order": {"agree": 3, "disagree": 0}, "mean_difference": 0.0333, "mean_absolute_difference_as_percent_of_the_mean_size": 9.1, "mean_absolute_difference_in_changes_between_members_as_percent_of_their_mean_size": 40.0}, "B2GP-PLYP-D3(BJ) against ωB97M-V": {"on_each_member's_sign": {"agree": 3, "disagree": 0}, "on_each_pair's_order": {"agree": 3, "disagree": 0}, "mean_difference": 0.313, "mean_absolute_difference_as_percent_of_the_mean_size": 22.5, "mean_absolute_difference_in_changes_between_members_as_percent_of_their_mean_size": 41.3}}}, {"quantity": "the threshold at 0 K of dissociative ionisation, in eV", "methods_and_checks": ["A threshold is the least energy that an electron has to bring for the parts at rest, with no barrier or resonance calculated, and a negative one means that the step gives out energy. Single points in PySCF, in a triple-zeta basis with diffuse functions (quadruple zeta for CCSD(T)), on ωB97X-D3(BJ) structures, with a shared spin–orbit shift and, unless the value is vertical, zero-point energy. A member may never have been made. Each ion has the lowest form that any start reached. Other isomers weren't searched for, and may lie lower. The check that follows covers only the members that are marked as within it. On 16 measured thresholds of dissociative ionisation (of halomethanes, three hydrides and three carbonyls), ωB97M-V is off by a mean of 0.25 eV (2.1%), which passes the limit of 3% that was set beforehand, as do its trends."], "members": [{"member": "e⁻ + Ti(SiH3)(NMe2)3 → Ti(NMe2)3⁺ + SiH3 + 2 e⁻", "ωB97M-V": 8.15, "PBE0-D3(BJ)": 8.02, "r²SCAN-D4": 7.86, "B2GP-PLYP-D3(BJ)": 8.01}, {"member": "e⁻ + Zr(SiH3)(NMe2)3 → Zr(NMe2)3⁺ + SiH3 + 2 e⁻", "ωB97M-V": 8.09, "PBE0-D3(BJ)": 7.97, "r²SCAN-D4": 7.84, "B2GP-PLYP-D3(BJ)": 8.02}, {"member": "e⁻ + Hf(SiH3)(NMe2)3 → Hf(NMe2)3⁺ + SiH3 + 2 e⁻", "ωB97M-V": 8.43, "PBE0-D3(BJ)": 8.3, "r²SCAN-D4": 8.19, "B2GP-PLYP-D3(BJ)": 8.35}], "agreement": {"margin": 0.05, "all methods": {"on_each_member's_sign": {"agree": 3, "disagree": 0}, "on_each_pair's_order": {"agree": 2, "disagree": 0, "too_close_to_tell": 1}}, "PBE0-D3(BJ) against ωB97M-V": {"on_each_member's_sign": {"agree": 3, "disagree": 0}, "on_each_pair's_order": {"agree": 2, "disagree": 0, "too_close_to_tell": 1}, "mean_difference": -0.127, "mean_absolute_difference_as_percent_of_the_mean_size": 1.5, "mean_absolute_difference_in_changes_between_members_as_percent_of_their_mean_size": 2.9}, "r²SCAN-D4 against ωB97M-V": {"on_each_member's_sign": {"agree": 3, "disagree": 0}, "on_each_pair's_order": {"agree": 2, "disagree": 0, "too_close_to_tell": 1}, "mean_difference": -0.26, "mean_absolute_difference_as_percent_of_the_mean_size": 3.2, "mean_absolute_difference_in_changes_between_members_as_percent_of_their_mean_size": 14.7}, "B2GP-PLYP-D3(BJ) against ωB97M-V": {"on_each_member's_sign": {"agree": 3, "disagree": 0}, "on_each_pair's_order": {"agree": 2, "disagree": 0, "too_close_to_tell": 1}, "mean_difference": -0.0967, "mean_absolute_difference_as_percent_of_the_mean_size": 1.2, "mean_absolute_difference_in_changes_between_members_as_percent_of_their_mean_size": 20.6}}}, {"quantity": "the threshold at 0 K of dissociative attachment, with the electron on what remains, in eV", "methods_and_checks": ["A threshold is the least energy that an electron has to bring for the parts at rest, with no barrier or resonance calculated, and a negative one means that the step gives out energy. Single points in PySCF, in a triple-zeta basis with diffuse functions (quadruple zeta for CCSD(T)), on ωB97X-D3(BJ) structures, with a shared spin–orbit shift and, unless the value is vertical, zero-point energy. A member may never have been made. Each ion has the lowest form that any start reached. Other isomers weren't searched for, and may lie lower. Thresholds of attachment aren't checked against measurements."], "members": [{"member": "e⁻ + Ti(SiH3)(NMe2)3 → Ti(NMe2)3⁻ + SiH3", "note": "The singlet of Ti(NMe2)3⁻ lies too close to its triplet to be sure of its spin.", "ωB97M-V": 2.36, "PBE0-D3(BJ)": 2.34, "r²SCAN-D4": 2.45, "B2GP-PLYP-D3(BJ)": 2.75}, {"member": "e⁻ + Zr(SiH3)(NMe2)3 → Zr(NMe2)3⁻ + SiH3", "ωB97M-V": 2.84, "PBE0-D3(BJ)": 2.75, "r²SCAN-D4": 2.63, "B2GP-PLYP-D3(BJ)": 2.74}, {"member": "e⁻ + Hf(SiH3)(NMe2)3 → Hf(NMe2)3⁻ + SiH3", "ωB97M-V": 3.09, "PBE0-D3(BJ)": 2.96, "r²SCAN-D4": 2.86, "B2GP-PLYP-D3(BJ)": 2.97}], "agreement": {"margin": 0.05, "all methods": {"on_each_member's_sign": {"agree": 3, "disagree": 0}, "on_each_pair's_order": {"agree": 2, "disagree": 0, "too_close_to_tell": 1}}, "PBE0-D3(BJ) against ωB97M-V": {"on_each_member's_sign": {"agree": 3, "disagree": 0}, "on_each_pair's_order": {"agree": 3, "disagree": 0}, "mean_difference": -0.08, "mean_absolute_difference_as_percent_of_the_mean_size": 2.9, "mean_absolute_difference_in_changes_between_members_as_percent_of_their_mean_size": 15.1}, "r²SCAN-D4 against ωB97M-V": {"on_each_member's_sign": {"agree": 3, "disagree": 0}, "on_each_pair's_order": {"agree": 3, "disagree": 0}, "mean_difference": -0.117, "mean_absolute_difference_as_percent_of_the_mean_size": 6.4, "mean_absolute_difference_in_changes_between_members_as_percent_of_their_mean_size": 43.8}, "B2GP-PLYP-D3(BJ) against ωB97M-V": {"on_each_member's_sign": {"agree": 3, "disagree": 0}, "on_each_pair's_order": {"agree": 2, "disagree": 0, "too_close_to_tell": 1}, "mean_difference": 0.0567, "mean_absolute_difference_as_percent_of_the_mean_size": 7.4, "mean_absolute_difference_in_changes_between_members_as_percent_of_their_mean_size": 69.9}}}]}